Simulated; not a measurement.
{"formula": "Zr2CoGa3", "space_group": "P6_3/mmc", "property": "magnetic ground state among collinear orders", "method": {"name": "r²SCAN", "program": "dft", "known_error": "On metals of V to Ni other than oxides and halides in our tests, it told rightly whether a magnet has a net moment or is an antiferromagnet in 82 of 96, made strong magnets' net moments 14% too large on average, and gave moments to 13 of 22 that have no magnetic order. Its competing phases and elements may have used any of our builds. Put on one zero, their energies agreed within 0.13 meV per atom in nine of ten, but about one magnetic run in fifty ended in another state."}, "notes": ["The moments are spins alone, and a site's is that within a sphere whose radius is about 0.4 of its atom's shortest bond.", "Moments that are too large can reverse the polarisation's sign, as they do in iron.", "r²SCAN puts the magnetic metals Cr, Fe and Co too low in energy beside many of their compounds, so one that has been made can seem unstable, most of all where that element is among its competing phases.", "In our tests r²SCAN made most magnetic metals' net moments too large, a few by over half. A weak moment can be several times too large, and even a large one may not be real."], "caution": "Some of these results are doubtful; see the notes after them.", "structure": {"cell": {"a": 5.217, "c": 8.23}, "sites": [["Zr", "4f", "1/3", "2/3", 0.062], ["Co", "2a", 0, 0, 0], ["Ga", "6h", 0.8322, 0.6644, 0.25]], "relaxed_in": "r²SCAN", "starting_structure": "a calculated one from the Alexandria database"}, "values": {"magnetic_order": "ferromagnetic", "kind_of_order_is_decided_in_this_method": true, "net_moment_μB_per_formula_unit": 2.54, "magnetisation_T": 0.3, "site_moments_μB": {"Zr": 0.44, "Co": 1.39, "Ga": -0.04}, "spin_polarisation_at_fermi_level_percent": -25, "list_of_orders": [{"order": "parallel spins", "energy_meV_per_magnetic_atom": 0}, {"order": "spins opposed in all of the Co–Co pairs at 4.11 Å and none at 5.22 Å", "energy_meV_per_magnetic_atom": 17.0}, {"order": "spins opposed in half of the Co–Co pairs at 4.11 Å and none at 5.22 Å", "energy_meV_per_magnetic_atom": 27}, {"order": "spins opposed in all of the Co–Co pairs at 4.11 Å and 2/3 at 5.22 Å", "energy_meV_per_magnetic_atom": 42}]}, "ground_state": {"method": "r²SCAN", "program": "dft", "energy_above_hull_meV_per_atom": 35}, "notes_on_the_results": {"notes": ["By their coarse meshes of k-points, the list's energies can be several meV off.", "The polarisation is averaged over about 0.1 eV, and is negative since it favours the minority spin.", "This is the lowest state found from eight collinear starts. The list's distances and energies, per Co, are from rougher runs with fewer k-points, on the structure relaxed from parallel spins. With the two compared states relaxed and with the full k-points, the best other state lies 15.9 meV per Co higher. The list leaves out further states, from +68 up."]}}